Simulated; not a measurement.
{"formula": "Mo2Ru6B", "space_group": "Fm-3m", "property": "plasma frequency and Fermi velocity", "method": {"name": "r²SCAN", "program": "The DFT code and BoltzTraP2 26.3.1", "known_error": "In our tests on 28 metals, its plasma frequencies missed the measured ones by 13% in the median and were mostly too high, most of all in the magnets Fe and FeSn, at 1.7 and 2.6 times the measured."}, "notes": ["BoltzTraP2 interpolated the bands from 165 irreducible k-points. The sums over the Fermi surface are at 300 K, without spin–orbit coupling. The plasma frequency is Drude's, unscreened. All electrons are taken to have one mean free path λ, which isn't calculated. Correlations that make electrons heavier are left out."], "structure": {"cell": {"a": 7.822}, "sites": [["Mo", "8c", 0.25, 0.25, 0.25], ["Ru", "24e", 0.26, 0, 0], ["B", "4a", 0, 0, 0]], "relaxed_in": "r²SCAN", "starting_structure": "a calculated one from the Alexandria database"}, "values": {"plasma_frequency_eV": 5.58, "rms_fermi_velocity_1e5_m_per_s": 5.71, "resistivity_times_mean_free_path_1e-16_ohm_m2": 9.71}, "ground_state": {"method": "r²SCAN", "program": "dft", "energy_above_hull_meV_per_atom": 59, "magnetic_order": "none"}, "notes_on_the_results": {"notes": ["On their own k-mesh, these sums have 0.49 states per eV and atom at the Fermi level."]}, "run_times": {"this_property": ["r²SCAN single point with band energies, 3 runs (9 atoms, 7×7×7 k-mesh): from 12 s (bands at 35 k-points) to 46 s (bands at 165 k-points) on 4 vCPUs (Intel Xeon), summing to 73 s.", "r²SCAN single point with band energies, 2 runs (9 atoms, 7×7×7 k-mesh, bands at 320 k-points): 13 to 14 s each on 16 vCPUs (Intel Xeon).", "BoltzTraP2, band interpolation and Boltzmann transport, 3 runs (9 atoms, 14 bands): from 14 s (35 irreducible k-points) to 18 s (165 irreducible k-points) on 4 vCPUs (Intel Xeon), summing to 47 s.", "Together these used 15 vCPU-minutes."]}}